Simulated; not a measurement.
{"formula": "RuP4", "space_group": "P-1", "property": "relaxed structure and ground state", "method": {"name": "BLYP", "program": "dft", "in_general": "The crystal is relaxed with density functional theory in a plane-wave PAW code, using BLYP, a GGA functional, with spin. DFT starts from a learned potential's guess (PET-MAD or PET-OMat) where that lies near the starting structure, and from the starting structure too where the guess goes far. A few collinear magnetic orders are tried wherever a moment survives, and the relaxation keeps the starting symmetry unless such an order lowers it. All this is at 0 K, for perfectly ordered crystals, without zero-point energy, spin–orbit coupling, a Hubbard U or long-range dispersion forces."}, "structure": {"cell": {"a": 4.841, "b": 7.335, "c": 7.726, "alpha": 111.08, "beta": 90.36, "gamma": 100.59}, "sites": [["Ru", "1a", 0, 0, 0], ["Ru", "2i", 0.0579, 0.6262, 0.3298], ["P", "2i", 0.1805, 0.1615, 0.7848], ["P", "2i", 0.2077, 0.7047, 0.8768], ["P", "2i", 0.2734, 0.4278, 0.45], ["P", "2i", 0.3413, 0.9143, 0.5625], ["P", "2i", 0.3903, 0.171, 0.2321], ["P", "2i", 0.401, 0.6324, 0.0991]], "relaxed_in": "BLYP", "starting_structure": "a measured one from the Crystallography Open Database", "before_relaxation": {"space_group": "P-1", "cell": {"a": 4.713, "b": 7.145, "c": 7.519, "alpha": 111.08, "beta": 90.35, "gamma": 100.48}, "sites": [["Ru", "1a", 0, 0, 0], ["Ru", "2i", 0.0583, 0.6206, 0.3286], ["P", "2i", 0.178, 0.1622, 0.7852], ["P", "2i", 0.2048, 0.7039, 0.8751], ["P", "2i", 0.2729, 0.4271, 0.4511], ["P", "2i", 0.3405, 0.9144, 0.563], ["P", "2i", 0.3914, 0.1679, 0.2315], ["P", "2i", 0.4021, 0.6317, 0.099]]}}, "values": {"volume_Å3_per_atom": 16.72, "density_g_per_cm3": 4.47, "formation_energy_eV_per_atom": -0.357, "band_gap_eV": 1.03, "least_direct_gap_eV": 1.2, "magnetic_order": "none"}, "measured": ["Measured at an unlisted temperature: a = 4.713 Å, b = 7.145 Å, c = 7.519 Å, α = 111.08°, β = 90.35° and γ = 100.48° (Braun and Jeitschko, Zeitschrift für anorganische und allgemeine Chemie 445, 157, 1978; COD 1534314). The relaxed volume is 8.3% larger. In the measured cell, the relaxed fractional coordinates put every atom within 0.04 Å of its measured place."], "notes_on_the_results": {"notes": ["Relaxed RuP₄: space group P-1, 15 atoms in the primitive cell, 16.72 Å³ per atom, 4.47 g/cm³", "Neighbours: Ru1 and Ru2 have 6 P at 2.36 to 2.49 Å [RuP₆ octahedron, angles 78 to 99°]. P1, P2 and P3 have 2 P at 2.20 to 2.29 Å and 2 Ru at 2.36 to 2.49 Å. P4, P5 and P6 have 3 P at 2.20 to 2.37 Å and 1 Ru at 2.40 to 2.45 Å. The shortest Ru–Ru distance is 3.71 Å.", "Formation energy: −0.357 eV per atom, from hcp Ru (space group P6_3/mmc) and black P (space group Cmce; measured enthalpies usually start from red P or else from white P, which lies higher).", "Magnetism: no moments survive from a start with parallel spins.", "Band gap (BLYP): 1.03 eV, indirect, from a point near k = (−0.22, 0.35, 0.23) to a point near k = (−0.18, 0.06, 0.37). At their nearest, the two edges' k-points lie 0.25 Å⁻¹ apart. The least direct gap is 1.20 eV, at a point near k = (−0.22, 0.26, 0.26). Here k is in the reciprocal axes of the conventional cell."]}, "run_times": {"this_calculation": ["BLYP single point (15 atoms, 45 k-points, spin-polarised): 15 s on 4 vCPUs (AMD EPYC).", "BLYP single point (15 atoms, 160 k-points): 12 s on 16 vCPUs (Intel Xeon).", "BLYP relaxation (15 atoms, 45 k-points, 6 steps): 9 s on 16 vCPUs (Intel Xeon).", "BLYP single point with band energies (15 atoms, 45 k-points, bands at 156 k-points): 7 s on 16 vCPUs (Intel Xeon).", "BLYP single point with band energies, 4 runs (15 atoms, 45 k-points): from 6 s (bands at 15 k-points) to 13 s (bands at 74 k-points) on 4 vCPUs (AMD EPYC), summing to 36 s.", "Together these used 11 vCPU-minutes."]}}